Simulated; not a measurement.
{"formula": "Sc2Ti3Zn2", "space_group": "R3m", "property": "orbital make-up of the electronic states", "method": {"name": "r²SCAN, with Löwdin's projections of the states", "program": "our DFT code", "known_error": "In our tests on 61 crystals, our DFT code and VASP agreed within 0.05 eV on a centre and 1 point on a share nine times in ten, but another choice of orbitals often changes a share by 10 to 60% of itself, and typically moves a centre by 0.1 eV, or by 0.3 for an early metal's d and 0.7 for a metal's p."}, "notes": ["Our DFT code projects the states on free atoms' orbitals, made orthogonal by Löwdin's method, and our own script averages over energy, so counts and shares are approximate.", "A shell's centre is the mean energy of the middle 80% of its filled states, over all its element's atoms, and its marks are the means around their 10% and 90% points. Its count includes its share of the bonds, so a formally empty shell has one too.", "In our tests against measurement (in arXiv:1505.05245 and arXiv:2007.11150), r²SCAN put the d states of Zn and Cd 1.6 to 3.2 eV too high.", "Energies are from the Fermi level, and states are counted down to −17 eV. A shell may have gaps between its marks, so its centre is a mean and needn't be a level. Weight in a distant band can pull a mark far out, and the centre too.", "Densities of states are of both spins, and are converged to about 5%, except beside narrow peaks and in dips. Those at the Fermi level are averaged over about 0.1 eV, so beside a steep edge they take in its tail.", "The rest of the states lies in shells that aren't named, such as most elements' outer s, or in no orbital, as between the atoms. Most metals' empty p shells aren't projected on, so their neighbours' counts and shares take in part of that weight.", "The d shell of Sc is wide enough to take in part of the neighbours' states, so its weight in the filled states and at the Fermi level can be too high."], "caution": "The crystal's structure or ground state is in some doubt; see the notes after the results.", "values": {"filled_shells": {"Sc 3d": {"electrons_per_atom": 2.1, "centre_eV": -1.47, "lower_mark_eV": -4.1, "upper_mark_eV": -0.3}, "Ti 3d": {"electrons_per_atom": 3.0, "centre_eV": -1.27, "lower_mark_eV": -2.7, "upper_mark_eV": -0.4}, "Zn 3d": {"electrons_per_atom": 9.9, "centre_eV": -7.32, "lower_mark_eV": -7.5, "upper_mark_eV": -7.1}}, "states_at_the_fermi_level_per_eV_per_atom": 0.66, "mean_states_per_eV_per_atom_in_ranges_from_the_fermi_level": {"−1.5 to 0 eV": 0.96, "−0.3 to 0 eV": 0.7, "0 to 0.3 eV": 1.02, "0 to 1.5 eV": 1.28}, "shares_at_the_fermi_level_percent": {"Ti 3d": 51, "Sc 3d": 31, "Zn 3d": 1, "the rest": 18}, "states_at_the_fermi_level_per_eV_per_atom_of_its_element": {"Sc 3d": 0.71, "Ti 3d": 0.78, "Zn 3d": 0.016}}, "structure": {"cell": {"a": 4.611, "c": 20.491}, "sites": [["Sc", "3a", 0, 0, 0], ["Sc", "3a", 0, 0, 0.4344], ["Ti", "3a", 0, 0, 0.1698], ["Ti", "3a", 0, 0, 0.5744], ["Ti", "3a", 0, 0, 0.8465], ["Zn", "3a", 0, 0, 0.2954], ["Zn", "3a", 0, 0, 0.7129]], "relaxed_in": "r²SCAN", "starting_structure": "a calculated one from the Open Quantum Materials Database"}, "ground_state": {"method": "r²SCAN", "program": "our DFT code", "energy_above_hull_meV_per_atom": 78, "magnetic_order": "ferrimagnetic", "kind_of_order_is_decided_in_this_method": false}, "notes_on_the_results": {"notes": ["Within 1.5 eV of the Fermi level the density of states, per eV and atom and averaged over about 0.1 eV, is highest (1.82) at +1.35 eV. Within 1.5 eV of the Fermi level it is lowest (0.52) at −0.40 eV.", "The remaining notes are on the crystal's structure and ground state.", "DFT often gives a metal weak moments that the real one lacks, so this one's may not be real."]}, "run_times": {"this_property": ["Our DFT code, r²SCAN single point with density of states (7 atoms, 9×9×9 k-mesh, 17×17×17 k-mesh for the density of states, spin-polarised): 93 s on 16 vCPUs (AMD EPYC)."]}}